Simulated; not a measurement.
{"formula": "SrAcCrO4", "space_group": "I4mm", "property": "magnetic ordering temperature, exchange couplings and magnons", "method": {"name": "r²SCAN linear response, with a classical Monte Carlo", "program": "The DFT code and UppASD 6.0.2"}, "notes": ["The spins are turned slightly, with all the electrons free to relax, and the energy is mapped on E = −Σ J e·e over pairs of unit vectors, so a positive J favours parallel spins.", "The response leaves out the U with which the crystal was relaxed.", "The Curie–Weiss temperature is much rougher than an ordering temperature, and can have the wrong sign where couplings compete.", "A coupling's neighbours are the number of such pairs that an atom of its first site has, on average.", "With the same couplings, quantum spins S would have mean-field and Curie–Weiss temperatures (S + 1)/S times as large as these classical ones.", "The values leave out spin–orbit coupling.", "The remaining notes are on the crystal's structure and ground state.", "In our tests on oxides, the gap in r²SCAN with a U missed measured ones by 0.5 eV on average, and was about as often too wide as too narrow.", "r²SCAN+U can choose the wrong magnetic order, or give one to a crystal that really has none."], "caution": "Some of these results are doubtful; see the notes after them.", "structure": {"cell": {"a": 3.908, "c": 12.706}, "sites": [["Sr", "2a", 0, 0, 0], ["Cr", "2a", 0, 0, 0.3661], ["Ac", "2a", 0, 0, 0.7189], ["O", "2a", 0, 0, 0.1982], ["O", "2a", 0, 0, 0.5247], ["O", "4b", 0, 0.5, 0.3591]], "relaxed_in": "r²SCAN+U (U = 1 eV on Cr)", "starting_structure": "a calculated one, made by putting other elements into a structure from the Materials Project or the Crystallography Open Database and relaxing it with the learned potential PET-OMat"}, "values": {"neel_temperature_K": 136, "mean_field_temperature_K": 333, "curie_weiss_temperature_K": -343, "model_keeps_the_order": true, "magnon_bandwidth_meV": 59, "fastest_magnon_speed_km_per_s": 25, "mean_spins_with_what_they_induce_μB": {"Cr": 2.94}, "chief_couplings": [{"pair": "Cr–Cr", "distance_Å": 3.91, "neighbours": 4, "spins": "opposed", "J_meV": -21.9}, {"pair": "Cr–Cr", "distance_Å": 5.53, "neighbours": 4, "spins": "parallel", "J_meV": -0.34}, {"pair": "Cr–Cr", "distance_Å": 6.93, "neighbours": 8, "spins": "half opposed", "J_meV": 0.03}]}, "ground_state": {"method": "r²SCAN+U", "program": "dft", "energy_above_hull_meV_per_atom": 0, "magnetic_order": "antiferromagnetic"}, "notes_on_the_results": {"notes": ["In this calculation it is an insulator.", "All of one atom's couplings add up to: Cr +86.0 meV. In such a sum each counts as positive where it favours this order. The model fades them out between 7 and 14 Å, and each sum is of the faded ones, though the chief couplings are given whole. In the model, parallel spins lie 87 meV per spin above this order, with the structure held.", "In the model this order is stable against every small turn, so no spiral, canting or other order lies lower.", "In one direction its order has next to no stiffness, since its layers or chains are hardly coupled or since couplings cancel, and a lone layer or chain of such spins never quite orders. So the Monte Carlo's figure is only an estimate: the temperature at which the order spreads across the finite sample that was simulated, or across one of its layers. Whether and where the real crystal orders would depend on its anisotropy and on quantum fluctuations, which are left out.", "The magnons are from linear spin-wave theory without anisotropy. The long waves' speed in the slowest direction couldn't be settled.", "The response is on a k-mesh of 162 points, with a smearing of 0.05 eV.", "For Cr, Mn, Fe and Ni, r²SCAN's couplings are usually too strong (judging by Alaei et al., arXiv:2504.15764). Classical spins order too low, which partly hides that in the temperature."]}, "run_times": {"this_property": ["r²SCAN single point (14 atoms, 96 k-points, spin-polarised, light settings): 57 s on 4 vCPUs (Intel Xeon).", "r²SCAN single point with exchange couplings (14 atoms, 162 k-points, spin-polarised): 2.7 min on 16 vCPUs (Intel Xeon).", "UppASD, classical Heisenberg Monte Carlo temperature scan with the model's ground state and spin waves (2 spins and 118 couplings per cell, supercells of some thousands of spins): 4.1 min on 2 vCPUs (AMD EPYC).", "Together these used 56 vCPU-minutes."]}}